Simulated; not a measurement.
{"formula": "Tl2PbCeS4", "space_group": "P2/m", "property": "Bader charges", "method": {"name": "r²SCAN+rVV10, with Bader's analysis of the density", "program": "our DFT code", "known_error": "In our tests on over 100 crystals, our DFT code's and VASP's mean charges of an element differed by 0.01 e in the median, and by about 0.3 e at most, in perchlorates, where our DFT code's match a calculation with all the electrons."}, "notes": ["A Bader charge is not an oxidation state: in a salt it's usually smaller, and in an alloy it also counts how the atoms share the space.", "Our own script averages the atoms' charges, and gives any maximum of the density on a bond between two like atoms of a non-metal or metalloid to those atoms.", "The values leave out spin–orbit coupling.", "The remaining notes are on the crystal's structure and ground state.", "r²SCAN leaves the 4f electron of trivalent Ce at the Fermi level, which can make an insulator a metal. A partly filled 4f shell has several states in r²SCAN, and a calculation can end in one that is up to 0.1 eV per atom above the lowest.", "The ground state's two gaps alone don't show whether spin–orbit coupling has inverted the bands.", "Without spin–orbit coupling, the gap in r²SCAN+rVV10 of a compound of Pb, Bi or Po can be far wider than the real one, as it is in PbTe and Bi₂Te₃.", "With spin–orbit coupling a gap in r²SCAN+rVV10 is usually too narrow, unless the bands are inverted, so it needn't be nearer the real one than the gap without."], "caution": "The crystal's structure or ground state is in some doubt; see the notes after the results.", "structure": {"cell": {"a": 7.221, "b": 4.153, "c": 7.664, "beta": 107.93}, "sites": [["Tl", "1a", 0, 0, 0], ["Tl", "1e", 0.5, 0.5, 0], ["Pb", "1f", 0, 0.5, 0.5], ["Ce", "1g", 0.5, 0, 0.5], ["S", "2m", 0.2622, 0, 0.7103], ["S", "2n", 0.2823, 0.5, 0.2946]], "relaxed_in": "r²SCAN+rVV10", "starting_structure": "a calculated one from the Alexandria database"}, "values": {"mean_charges_e": {"Tl": 0.61, "Pb": 1.06, "Ce": 1.94, "S": -1.05}, "mean_basin_volumes_Å3": {"Tl": 30.3, "Pb": 24.1, "Ce": 18.9, "S": 28.8}}, "ground_state": {"method": "r²SCAN+rVV10", "program": "our DFT code", "energy_above_hull_meV_per_atom": 20, "magnetic_order": "none"}, "notes_on_the_results": {"notes": ["The remaining notes are on the crystal's structure and ground state.", "Its Ce comes out tetravalent, with no moment, which is doubtful in a compound without N, O, F or Cl: in our tests Ce was trivalent in all 30 such compounds that had a gap and a measured structure, though most of their formulas ask for that. So the real crystal, if it exists, may have moments on Ce, and then a narrower gap or none, whatever the method's usual error."]}, "run_times": {"this_property": ["Our DFT code, r²SCAN+rVV10 single point with Bader charges (8 atoms, 168 k-points): 46 s on 4 vCPUs (Intel Xeon)."]}}